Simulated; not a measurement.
{"formula": "LiFeN", "space_group": "Pnma", "property": "refractive index and optical absorption", "method": {"name": "r²SCAN by independent particles, moved to HSE06's gap, without excitons, local fields, phonons or spin–orbit coupling", "program": "dft", "known_error": "We have no test on magnets, and in our tests on 54 other crystals with direct gaps over 1.2 eV, it missed the refractive index measured below the gap by 3% on average."}, "notes": ["In a magnet one shift for all transitions is crude, and those within an ion's own shell, which colour many such crystals, are missing. Its magnetic order, with its orbitals, has less symmetry than the given structure, and so adds to any difference between polarisations. Domains, or warmth, would average that part out.", "HSE06 can open a false gap in a magnetic chalcogenide, pnictide or intermetallic compound of V, Cr, Fe, Co or Ni that is really a metal, or make a real gap far too wide: in one of our tests three times the measured one.", "The onsets share the error of HSE06's gap. In our tests on 44 magnetic insulators of 3d metals, HSE06 missed the measured gap, mostly an edge of absorption, by 0.7 eV on average, and was usually too wide.", "The remaining notes are on the crystal's structure and ground state.", "r²SCAN can choose the wrong magnetic order, or give one to a crystal that really has none."], "caution": "Some of these results are doubtful; see the notes after them.", "values": {"refractive_index_at_long_wavelengths": 3.63, "electronic_permittivity": 13.2, "refractive_index_at_589_nm": 3.36, "refractive_index_at_589_nm_by_polarisation": {"along a": 2.86, "along b": 4.04, "along c": 3.08}, "birefringence_at_long_wavelengths": 1.199, "birefringence_at_589_nm": 1.217, "abbe_number": null, "onset_of_direct_absorption_at_1_per_μm_eV": 0.86, "onset_above_band_gap_eV": 0.03, "onset_of_direct_absorption_at_10_per_μm_eV": 1.04, "direct_absorption_at_589_nm_per_μm": 21, "efficiency_of_an_ideal_solar_cell_0.5_μm_thick_by_direct_absorption_percent": 26.1}, "structure": {"cell": {"a": 9.939, "b": 2.919, "c": 4.649}, "sites": [["Li", "4c", 0.0481, 0.25, 0.1914], ["Fe", "4c", 0.2128, 0.25, 0.7494], ["N", "4c", 0.3539, 0.25, 0.4596]], "relaxed_in": "r²SCAN", "starting_structure": "a calculated one from the Materials Project"}, "ground_state": {"method": "r²SCAN", "program": "dft", "energy_above_hull_meV_per_atom": 17, "magnetic_order": "antiferromagnetic"}, "notes_on_the_results": {"notes": ["Every transition is moved up by 0.35 eV, which makes the least direct gap 0.82 eV, as in HSE06. That is also its band gap.", "The transition across r²SCAN's least direct gap is weak: its Kane energy 2|p|²/m is 0.12 eV, as a mean over polarisations (0.00 along a, 0.36 along b and 0.00 along c). The first transition at that point whose mean Kane energy is 1 eV or more lies 2.18 eV higher.", "Some polarisation reaches 1 per μm at 0.82 eV, and at 0.94 eV all of them do, a spread of 0.12 eV. By axis, it is first reached at 0.94 eV along a, 0.82 eV along b and 0.89 eV along c.", "Up to 8 eV, the mean ε₂, smoothed by 0.1 eV, has peaks of 8.3 at 1.2 eV, 13 at 1.7 eV, 13 at 2.5 eV and 12 at 3.1 eV.", "Light of 589 nm lies above the direct gap, so the index there is the real part of a complex one, which we haven't tested and which can change fast with the wavelength. The mean index rises by 0.2994 from 656 to 486 nm, for an Abbe number of 7.9, which doesn't count, since the crystal absorbs at or near those wavelengths.", "Sunlight (AM1.5G) offers 53.1 mA/cm² above the band gap of 0.82 eV, of which a film 500 nm thick on a mirror, with no reflection at its front, absorbs 52.5. With only the radiative loss of a perfect absorber with that gap, a film's efficiency would be 26.1%.", "The order of its spins splits polarisations that the given structure makes alike, so the spread of the onsets is unsure, and the birefringence may owe something to that order.", "The remaining notes are on the crystal's structure and ground state.", "The crystal's relaxation moved far from the starting structure.", "The crystal lies 17 meV per atom above another structure of this formula, one from Alexandria in space group Pmn2_1.", "In its magnetic order, a distortion strains the crystal by up to 0.8% and shifts atoms by up to 0.03 Å, which is averaged out in the structure that is given.", "Without a U, the gap in r²SCAN of a compound with moments on an open d shell can be several times too narrow."]}, "run_times": {"this_property": ["HSE06 single point with band energies, 2 runs (24 atoms, 32 k-points, bands at 6 k-points, spin-polarised): 37 to 54 s each on 16 vCPUs (AMD EPYC).", "PBEsol+U single point, 2 runs (24 atoms, 12 k-points, spin-polarised): 7 s each on 4 vCPUs (AMD EPYC).", "PBEsol+U search for the lowest filling of the orbitals (24 atoms, 12 k-points, spin-polarised, light settings): 7 s on 4 vCPUs (AMD EPYC).", "r²SCAN single point with independent-particle optics (24 atoms, 144 k-points, 72-point k-mesh for the optics, 199 bands, k·p interpolation between the k-points, spin-polarised): 52 s on 16 vCPUs (AMD EPYC).", "r²SCAN single point with independent-particle optics (24 atoms, 144 k-points, 1 k-point for the optics, 68 empty bands, spin-polarised): 64 s on 16 vCPUs (AMD EPYC).", "Together these used 57 vCPU-minutes."]}}